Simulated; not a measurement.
{"formula": "Bi2MgO4", "space_group": "C2/m", "property": "point defect", "of": {"defect": "Ni on Mg's site"}, "method": {"name": "r²SCAN supercell at one k-point, searched from several starting structures in PBEsol, relaxed in VASP, given its energies by single points in our DFT code, corrected for its size, and set against HSE06's band edges", "program": "VASP 6.6.1 for the supercells' structures, with our DFT code for their energies, our DFT code for the band edges and the permittivity, and pydefect 0.10.1 for the correction", "known_error": "Twenty-nine levels of Ti to Cu, nearly all in tetrahedral semiconductors, were 0.2 eV from measured ones on average, but both in gaps of over 3.5 eV were 0.8 too high; formation energies were 0.5 eV off for Schottky and Frenkel pairs, nearly all in halides, and a like calculation of neutral oxygen vacancies was 0.8 eV off. All those tests but the oxygen vacancies' had VASP's energies for the supercells, and not our DFT code's. The cells weren't relaxed again in our DFT code, which would usually change the energies only slightly. A capture's relaxation and emission peak are more sensitive to that."}, "notes": ["Charges from +2 to −4 were calculated, in a supercell of 56 atoms whose images lie 9.5 Å apart. There, at one mean-value k-point, away from Γ, VASP relaxed 37 defect structures with PBEsol, and then, with r²SCAN, the best at each charge that the defect held. A relaxation stops, often at its first step in the second functional, once it is predicted to gain under 4 meV more in the first or 8 meV in the second, and that gain is counted. One that runs out of steps may have up to 50 meV left. The size correction (after Kumagai and Oba) uses a static permittivity of 8 to 42 by axis.", "Where Ni has a partly filled d or f shell, its levels are less sure, since r²SCAN misplaces such a shell.", "An electron that might trap itself beside it wasn't sought. Only the nearest neighbours are listed, so longer bonds may be left out. In such a compound of Bi, HSE06's gap may be too wide as well as too narrow, and the levels' depths err with it. The edges' error also passes into the formation energies of charged states, and of those with a shallow or localised carrier."], "caution": "Some of these results are doubtful; see the notes after them.", "values": {"host_band_gap_eV": 3.23, "stable_charges": [2, 1, 0], "transition_levels": [{"charges": "+2/+1", "above_valence_band_eV": 0.99, "below_conduction_band_eV": 2.24}, {"charges": "+1/0", "above_valence_band_eV": 1.28, "below_conduction_band_eV": 1.95}], "formation_energy_with_fermi_level_at_valence_band_top_eV": {"+2": -2.11, "+1": -1.12, "0": 0.16, "-1": 3.8, "-2": 7.25, "-4": 13.88}, "formation_energy_with_fermi_level_in_mid_gap_eV": 0.16, "growth_for_these_energies": {"favours_the_defect": "most", "chemical_potentials_from_elements_at_0_K_eV": {"Ni": -1.36, "Mg": -4.85}, "in_equilibrium_with": ["the phases into which the crystal would decompose, in its place", "solid MgO from the Materials Project", "solid Mg₃NiO₄ from the Materials Project"]}, "unpaired_electrons": {"+2": 0, "+1": 1, "0": 2}, "capture_of_a_carrier": {"charge_before": 1, "captures": "electron", "zero_phonon_line_eV": 1.95, "relaxation_energy_eV": 1.07, "mean_phonon_energy_meV": 55, "huang_rhys_factor": 19.5, "classical_barrier_to_nonradiative_capture_eV": 0.18, "emission_peak_if_radiative_eV": 0.89, "emission_width_at_300_K_eV": 0.64}}, "structure": {"cell": {"a": 10.306, "b": 3.365, "c": 6.701, "beta": 115.17}, "sites": [["Bi", "4i", 0.2051, 0, 0.2265], ["Mg", "2c", 0, 0, 0.5], ["O", "4i", 0.1679, 0, 0.8056], ["O", "4i", 0.3779, 0, 0.5502]], "relaxed_in": "r²SCAN", "starting_structure": "a calculated one from the Materials Project"}, "ground_state": {"method": "r²SCAN", "program": "our DFT code", "energy_above_hull_meV_per_atom": 49, "magnetic_order": "none"}, "notes_on_the_results": {"notes": ["Aligned by the mean electrostatic potential, HSE06's valence-band top lies 0.50 eV below r²SCAN's, and its conduction-band bottom 0.21 eV above r²SCAN's, whose gap is 2.53 eV with the supercell's settings. These values leave out spin–orbit coupling, which narrows the ground state's gap by 0.08 eV. Unless it is said below, a deep level stays put while those edges move, so its depth changes by that edge's shift.", "The formation energies and levels are from single points in our DFT code with r²SCAN, at the same k-point, on the structures that VASP relaxed: the perfect cell's and the defect's at charges of +2, +1, 0, −1, −2, −3 and −4. The elements' energies are our DFT code's too, as the chemical potentials are. The structures, the spins, the orbitals that decide which states count and the relaxation that follows a capture are VASP's. So are r²SCAN's own gap and band edges above.", "No negative state was found to be stable in the gap (though the crossing (0/−1) lies only 0.41 eV inside the conduction band).", "At a charge of 0, with two unpaired electrons and 83% of the atoms' spin on one Ni, it has 6 O at 2.01 to 2.20 Å, where Mg had 6 O at 2.04 to 2.21 Å. At a charge of +1, with one unpaired electron and 75% of the atoms' spin on one Ni, it has 6 O at 1.88 to 2.26 Å, where Mg had 6 O at 2.04 to 2.21 Å. At a charge of +2, it has 6 O at 1.88 to 1.95 Å, where Mg had 6 O at 2.04 to 2.21 Å.", "At a charge of −2 it or the atoms near it can rearrange, but the best such structure that was found misses being stable by 0.63 eV where it comes nearest: it has 2 O at 1.82 to 1.84 Å, where Mg had 6 O at 2.04 to 2.21 Å (of which 4 O are now 2.71 to 3.64 Å away), and lies 1.5 Å off the site.", "These energies put the crystal 49 meV per atom above its competing phases of other formulas, so it is taken as level with them, which narrows the chemical potentials' range or fixes them.", "At a charge of +1 the defect can capture an electron from the conduction-band bottom, which frees 1.95 eV. The atoms then move, by 3.8 amu^½ Å in mass-weighted distance, and give 1.07 eV to phonons, so the emission peaks at 0.89 eV. Of that relaxation, 0.30 eV is the correction for the cell's size, mostly for the ions' polarisation beyond it. The motion and its forces are only those within the cell. By the forces that set off that motion, the phonons' mean energy is 55 meV, and so the Huang–Rhys factor is 19. That makes the band 0.57 eV wide at half its height in the cold, and 0.64 eV at 300 K. The two states' parabolas cross 0.18 eV up, which is the classical barrier to capture without light. Any error in HSE06's gap passes into these energies. Stiff modes rule the phonons' mean energy, so the Huang–Rhys factor is a lower bound. This isn't the light of a transition within Ni's own d or f shells, which wasn't calculated. In our tests in GaN, this method's emission peaks were 0.15 to 0.9 eV too low.", "With the Fermi level at the valence-band top, the formation energy is 11.01 eV at a charge of −3. By these runs that charge is never stable, and in a larger cell the defect may not keep it.", "O₂ is taken as no richer than at 1000 K and 1 bar, and all else is at 0 K. With the Fermi level less than 1.12 eV above the valence-band top its energy is below zero, so it would form until it had pushed the Fermi level back.", "The remaining notes are on the crystal's structure and ground state.", "The crystal's relaxation began in space group C2/m with 14 atoms in the primitive cell, and ended within 0.03 Å of a smaller cell in that group.", "Another structure of this formula, one built by analogy with a form of MgSb₂O₄, in space group P4_2/mbc, lies 39 meV per atom below the crystal.", "Without spin–orbit coupling, a wide gap in r²SCAN of an oxide of Bi is typically within about 10% of the measured edge of absorption."]}, "run_times": {"this_property": ["Our DFT code, r²SCAN single point, 2 runs (7 atoms): 7 s (108 k-points) and 19 s (450 k-points) on 4 vCPUs.", "Our DFT code, HSE06 single point with band energies (7 atoms, 108 k-points, bands at 3 k-points): 45 s on 16 vCPUs (Intel Xeon).", "Our DFT code, r²SCAN single point with band energies (7 atoms, 225 k-points, bands at 4 k-points): 9 s on 4 vCPUs (Intel Xeon Platinum 8488C).", "Our DFT code, r²SCAN DFPT Γ-point phonons, permittivity and Born charges with their ground state (7 atoms, 108 k-points, further k-points of its own for the field's response): 13 s on 16 vCPUs (AMD EPYC).", "pydefect, finite-size charge corrections, 40 runs: 2 to 3 s each on 4 vCPUs (AMD EPYC), summing to 98 s.", "Our DFT code, r²SCAN single point, 8 runs (56 atoms, 1 k-point): from 21 s to 1.7 min (spin-polarised, charged cell) on 4 vCPUs (Intel Xeon), summing to 7.8 min.", "Its runs, timed or not, include those on the perfect crystal, and any on an element, but not those behind its hull of competing phases."]}}